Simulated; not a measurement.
{"formula": "NiSO4·H2O", "space_group": "C2/c", "property": "relaxed structure and ground state", "method": {"name": "revPBE+D3", "program": "dft", "in_general": "The crystal is relaxed with density functional theory in a plane-wave PAW code, using revPBE+D3, with spin. That is revPBE, a GGA functional, with the D3(BJ) correction for dispersion forces. DFT starts from a learned potential's guess (PET-MAD or PET-OMat) where that lies near the starting structure, and from the starting structure too where the guess goes far. A few collinear magnetic orders are tried wherever a moment survives, and the relaxation keeps the starting symmetry unless such an order lowers it. All this is at 0 K, for perfectly ordered crystals, without zero-point energy, spin–orbit coupling or a Hubbard U."}, "caution": "Some of these results are doubtful; see the notes after them.", "structure": {"cell": {"a": 6.801, "b": 7.75, "c": 7.505, "beta": 117.3}, "sites": [["Ni", "4c", 0.25, 0.25, 0], ["H", "8f", 0.09, 0.0426, 0.7061], ["S", "4e", 0, 0.4095, 0.25], ["O", "4e", 0, 0.8826, 0.25], ["O", "8f", 0.0061, 0.301, 0.0897], ["O", "8f", 0.2033, 0.4769, 0.8364]], "relaxed_in": "revPBE+D3", "starting_structure": "a measured one from the Crystallography Open Database", "before_relaxation": {"space_group": "C2/c", "cell": {"a": 6.804, "b": 7.618, "c": 7.399, "beta": 117.01}, "sites": [["Ni", "4c", 0.25, 0.25, 0], ["H", "8f", 0.065, 0.055, 0.706], ["S", "4e", 0, 0.4076, 0.25], ["O", "4e", 0, 0.8806, 0.25], ["O", "8f", 0.0178, 0.2977, 0.0953], ["O", "8f", 0.1995, 0.4789, 0.8445]]}}, "values": {"volume_Å3_per_atom": 9.76, "density_g_per_cm3": 3.26, "formation_energy_eV_per_atom": -1.077, "band_gap_eV": 1.66, "least_direct_gap_eV": 1.66, "magnetic_order": "antiferromagnetic", "net_spin_moment_μB_per_formula_unit": 0.0, "largest_atomic_spin_moment_μB": 1.61}, "measured": ["Measured at 113 K: a = 6.804 Å, b = 7.618 Å, c = 7.399 Å and β = 117.01° (Talla et al., American Mineralogist 105, 1472, 2020; COD 9017870). The relaxed volume is 2.9% larger. In the measured cell, the relaxed fractional coordinates put every atom but H within 0.08 Å of its measured place, and every H within 0.20 Å. A measured place of H is often rough, above all where it was found with X-rays, which hardly see H and put it too near the atom that it is bonded to."], "notes_on_the_results": {"notes": ["Relaxed NiSO₄·H₂O: space group C2/c, 18 atoms in the primitive cell, 9.76 Å³ per atom, 3.26 g/cm³", "Neighbours: Ni has 6 O (2 at 2.08, 2 at 2.09 and 2 at 2.13 Å) [NiO₆ octahedron, angles 84 to 96°]. H has 1 O at 1.00 Å, and faces 1 O at 1.66 Å (O–H···O 160°). S has 4 O (2 at 1.48 and 2 at 1.51 Å). O1 has 2 H at 1.00 Å (109° apart) and 2 Ni at 2.13 Å (Ni–O–Ni 122°). O2 has 1 S at 1.48 Å and 1 Ni at 2.09 Å (S–O–Ni 134°). O3 has 1 S at 1.51 Å and 1 Ni at 2.08 Å (S–O–Ni 127°). The shortest Ni–Ni distance is 3.73 Å.", "DFT ends in this structure both from the starting structure and from a learned potential's guess.", "Formation energy: −1.077 eV per atom, from ferromagnetic fcc Ni (space group Fm-3m), H₂ molecules, orthorhombic S₈ (space group Fddd) and O₂ molecules.", "D3's coefficients for Ni aren't steady in this crystal. As its lengths go from 85% to 102%, their change moves D3's energy by 32 meV per atom, by the program s-dftd3. In our tests of HSE06+D3, crystals in which it moved by over 8 meV per atom typically came out 2% larger in volume than in r²SCAN+rVV10, and others 3% smaller. So this cell and its energy may be false.", "Magnetism: antiferromagnetic, with no net moment. Spins are opposed in all of the Ni–Ni pairs at 3.73 Å and in half at 5.16 Å. The spins form alternating (111) layers, 3.3 Å apart. The moments within atomic spheres, whose radii are about 0.4 of each atom's shortest bond and so grow with it, are Ni ±1.61, O2 ±0.04, O3 ±0.04 μB.", "This is the lowest state found from ten collinear starts. On the structure relaxed from parallel spins, rougher runs with fewer k-points give the states these energies in meV per Ni, by the share of Ni–Ni pairs that are opposed: this order (all at 3.73 Å and half at 5.16 Å), −6.5; all at 3.73 Å and all at 5.16 Å, −6.0; all at 3.73 Å and none at 5.16 Å, −5.2; half at 3.73 Å and all at 5.16 Å, −4.1; parallel, 0. With the full k-points, and relaxed only where that promised a gain, this state lies 6.5 meV per Ni below parallel spins. Relaxing this order promised next to no gain, so its structure is the one to which the parallel start relaxed. The list leaves out further states, from −3.7 up.", "Band gap (revPBE+D3): 1.66 eV, direct. That is in the zone of the magnetic cell, which is twice as large as the crystal's primitive cell and folds its bands."], "on_the_method": {"caveats": ["D3's coefficients for Ni aren't steady in this crystal. As its lengths go from 85% to 102%, their change moves D3's energy by 32 meV per atom, by the program s-dftd3. In our tests of HSE06+D3, crystals in which it moved by over 8 meV per atom typically came out 2% larger in volume than in r²SCAN+rVV10, and others 3% smaller. So this cell and its energy may be false.", "D3's coefficients change steeply with this crystal's size, which may have given it a false cell, energy, modulus or magnetic order."]}}, "run_times": {"this_calculation": ["revPBE+D3 single point, 12 runs: from 6 s (18 atoms, 36 k-points, light settings) to 20 s (36 atoms, 21 k-points, spin-polarised, light settings) on 4 vCPUs (Intel Xeon), summing to 2.5 min.", "revPBE+D3 single point, 6 runs (spin-polarised): from 7 s (36 atoms, 24 k-points, light settings) to 19 s (36 atoms, 120 k-points) on 16 vCPUs (Intel Xeon), summing to 74 s.", "revPBE+D3 relaxation, 2 runs (18 atoms, spin-polarised, 10 steps): 9 s (63 k-points) and 10 s (36 k-points) on 16 vCPUs.", "revPBE+D3 single point with band energies, 2 runs (36 atoms, 120 k-points, spin-polarised): 19 s (bands at 33 k-points) and 65 s (bands at 115 k-points) on 16 vCPUs.", "s-dftd3, D3 dispersion energies at several volumes (18 atoms): 1 s on 4 vCPUs (AMD EPYC).", "Together these used 57 vCPU-minutes."]}}